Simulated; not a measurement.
{"formula": "MnV(PO4)2F2", "space_group": "P-1", "property": "Bader charges", "method": {"name": "r²SCAN+U (U = 1.7 eV on Mn and 1 eV on V), with Bader's analysis of the density", "program": "our DFT code", "known_error": "In our tests on over 100 crystals, our DFT code's and VASP's mean charges of an element differed by 0.01 e in the median, and by about 0.3 e at most, in perchlorates, where our DFT code's match a calculation with all the electrons."}, "notes": ["Sites are numbered by element in the order of the structure's list, and are given only where an element's atoms differ by 0.05 e or more.", "A Bader charge is not an oxidation state: in a salt it's usually smaller, and in an alloy it also counts how the atoms share the space.", "Our own script averages the atoms' charges, and gives any maximum of the density on a bond between two like atoms of a non-metal or metalloid to those atoms.", "The remaining notes are on the crystal's structure and ground state.", "In our tests on oxides, the gap in r²SCAN with a U missed measured ones by 0.5 eV on average, and was about as often too wide as too narrow.", "r²SCAN+U can choose the wrong magnetic order, or give one to a crystal that really has none."], "values": {"mean_charges_e": {"Mn": 1.99, "V": 2.54, "P": 3.9, "O": -1.38, "F": -0.64}, "charges_of_unlike_sites_e": {"O1": -1.42, "O2": -1.44, "O3": -1.33, "O4": -1.34}, "mean_basin_volumes_Å3": {"Mn": 7.9, "V": 6.0, "P": 2.7, "O": 15.0, "F": 13.6}}, "structure": {"cell": {"a": 5.041, "b": 5.091, "c": 7.235, "alpha": 109.17, "beta": 106.01, "gamma": 93.11}, "sites": [["Mn", "1a", 0, 0, 0], ["V", "1h", 0.5, 0.5, 0.5], ["P", "2i", 0.0772, 0.3747, 0.7471], ["O", "2i", 0.1463, 0.1391, 0.8281], ["O", "2i", 0.156, 0.6645, 0.9146], ["O", "2i", 0.2418, 0.3602, 0.5925], ["O", "2i", 0.2376, 0.6823, 0.3774], ["F", "2i", 0.3843, 0.1936, 0.263]], "relaxed_in": "r²SCAN+U (U = 1.7 eV on Mn and 1 eV on V)", "starting_structure": "a calculated one from the Materials Project"}, "ground_state": {"method": "r²SCAN+U", "program": "our DFT code", "energy_above_hull_meV_per_atom": 18, "magnetic_order": "antiferromagnetic"}, "run_times": {"this_property": ["Our DFT code, r²SCAN+U single point with Bader charges (28 atoms, 168 k-points, spin-polarised): 67 s on 16 vCPUs (AMD EPYC)."]}}